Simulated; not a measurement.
{"formula": "Y4Pd3Zn", "space_group": "Pmm2", "property": "Bader charges", "method": {"name": "r²SCAN, with Bader's analysis of the density", "program": "our DFT code", "known_error": "In our tests on over 100 crystals, our DFT code's and VASP's mean charges of an element differed by 0.01 e in the median, and by about 0.3 e at most, in perchlorates, where our DFT code's match a calculation with all the electrons."}, "notes": ["Sites are numbered by element in the order of the structure's list, and are given only where an element's atoms differ by 0.05 e or more.", "A Bader charge is not an oxidation state: in a salt it's usually smaller, and in an alloy it also counts how the atoms share the space.", "Our own script averages the atoms' charges, and gives any maximum of the density on a bond between two like atoms of a non-metal or metalloid to those atoms.", "Electrons between the atoms, as in an electride, count as an atom's unless the density has a maximum there."], "values": {"mean_charges_e": {"Y": 1.61, "Pd": -1.73, "Zn": -1.25}, "charges_of_unlike_sites_e": {"Y1": 1.57, "Y2": 1.61, "Y3": 1.64, "Y4": 1.63, "Pd1": -1.69, "Pd2": -1.68, "Pd3": -1.83}, "mean_basin_volumes_Å3": {"Y": 16.9, "Pd": 29.1, "Zn": 26.2}}, "structure": {"cell": {"a": 3.76, "b": 4.514, "c": 10.66}, "sites": [["Y", "1a", 0, 0, 0], ["Y", "1b", 0, 0.5, 0.2854], ["Y", "1c", 0.5, 0, 0.5044], ["Y", "1d", 0.5, 0.5, 0.774], ["Pd", "1a", 0, 0, 0.7248], ["Pd", "1b", 0, 0.5, 0.5554], ["Pd", "1c", 0.5, 0, 0.2165], ["Zn", "1d", 0.5, 0.5, 0.0642]], "relaxed_in": "r²SCAN", "starting_structure": "a calculated one from the Alexandria database"}, "ground_state": {"method": "r²SCAN", "program": "our DFT code", "energy_above_hull_meV_per_atom": 2, "magnetic_order": "none"}, "run_times": {"this_property": ["Our DFT code, r²SCAN single point with Bader charges (8 atoms, 480 k-points): 44 s on 4 vCPUs (AMD EPYC)."]}}